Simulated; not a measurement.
{"material": "amorphous SiO₂/largely crystalline HfO₂ with an oxide layer of 50% Tb and 50% W", "family": "dipole layers between amorphous silica and largely crystalline hafnia", "design": {"dopant": "W", "codopant": "Tb", "share": 50}, "added_cations_1e14_per_cm2": {"Tb": 3.63, "W": 3.63}, "method": "Learned potentials made this structure. NEP89 quenched the two films, and PET-MAD relaxed them, and then, with every mass set to 25 u, melted the middle of the stack at 5000 K, held it at 3200 K for 4.5 ps, cooled it to 1400 K in 9 ps and then to 100 K, and relaxed it. r²SCAN in our DFT code at 500 eV (PAW, Γ point, dipole correction) then relaxed it for up to 12 steps, towards 0.12 eV/Å. Atoms tagged 0 stayed where the potentials put them, and those tagged 2 moved as one body. The undoped stacks' and crystalline oxides' values were calculated beforehand in our DFT code, with the same PAW files. A threshold shift is the vacuum step of a blank, which is the same stack with a layer of HfO₂, less this stack's. The learned potential is poor for open 4f shells, so it melted Y in place of Tb, and only the DFT relaxation tells the two apart. There Tb is trivalent, with its 4f electrons held in the core, so their levels are left out of the gap.", "check_against_measurements": "This method missed its check: for six elements, differences between mean shifts were 0.32 V off, where 0.25 was allowed and predicting no change gives 0.44. That supports a large change's direction, and not its size. The other quantities are unchecked. No measured shift was compared for Tb. No measured shift was compared for W.", "limits": "There is no silicon channel, gate metal or fixed charge, and the layer was put at the interface by hand. The potentials have no explicit long-range electrostatics. PET-MAD's energies favour large dipoles more than r²SCAN's do, so it probably exaggerates differences between layers. The slab's free faces can set its gap. The melt's height is fixed by an assumed volume for each oxide, which the added thickness mostly repeats.", "note": "This is one small glass. Its step scatters from glass to glass by 0.6 to 1.2 V, depending on the layer, so only the mean of many is a prediction. A state's shares are as our DFT code divides it among the atoms, and another division would give other shares.", "caution": "Some of these results are doubtful; see the notes after them.", "zero_of_the_shifts": "The blank only adds HfO₂ to HfO₂, which should shift nothing, yet its vacuum step lies 0.26 ± 0.05 V from that of the stack with no layer, for an unknown cause. So the zero of these shifts is unsure by about that much, and those from the blank were mostly more negative than the measured ones. This layer's mean shift is negative from the blank and positive from the stack with no layer, so the calculation doesn't show which way it moves a threshold.", "threshold_shift_of_all_cells_V": {"mean": -0.208, "standard_error": 0.063, "cells": 125, "mean_from_the_stack_with_no_layer": 0.048}, "r2SCAN": {"vacuum_step_hafnia_less_silica_eV": -0.995, "slab_gap_eV": 3.462, "highest_filled_state_shares": {"O": 0.95, "Si": 0.0, "Hf": 0.05, "Tb": 0.0, "W": 0.0}, "lowest_empty_state_shares": {"O": 0.39, "Si": 0.0, "Hf": 0.03, "Tb": 0.03, "W": 0.55}, "threshold_shift_V": -0.003, "largest_force_left_eV_per_angstrom": 0.118, "dopants": {"Tb": {"effective_coordination_number": 5.21, "oxygen_bond_angstrom": 2.269, "share_of_its_oxygens_on_Si": 0.3, "share_of_its_oxygens_on_Hf": 0.3}, "W": {"effective_coordination_number": 4.43, "oxygen_bond_angstrom": 1.834, "share_of_its_oxygens_on_Si": 0.0, "share_of_its_oxygens_on_Hf": 0.6}}, "Si_O_Si_bridges": 46, "oxygens_on_one_Si": 4, "O_O_bonds": 0}, "structure_from_the_learned_potentials": {"cell_angstrom": [10.5, 10.5, 30.0], "elements": "O O Si Si Si Si O Si O O O Si O O O O O O O O Si Si Si Si O O O O O O O Si O O O O O O Si O Si O O O Si Si Si Si O O Si Si Si O O O Si O O O O O O Si Si Si O O O O O O Hf O O O Hf O Hf O O Hf Hf O Hf O O O O Hf O Hf Hf O O O O O O O O O O O O O O O O Hf O O Hf Hf O Hf O O O O Hf Hf Hf O Hf Hf Hf Hf O O O O O O Hf O O O O Hf Hf O O Hf O O O O O Tb O O O O O W Tb W O W O Tb O O O O Tb O W O", "tags": "01000011111001110101001001000010001001101101101111101111101100010011000011211122222122212221112211222121211111121222211212121221121122211211212111111111111111111111111111", "positions_angstrom": [[1.488, 1.186, 6.915], [3.373, 1.458, 9.747], [5.208, 3.607, 6.259], [2.001, 6.512, 8.48], [0.108, 1.765, 7.61], [2.524, 10.424, 6.689], [8.922, 2.353, 10.743], [6.358, 0.801, 13.622], [3.249, 3.188, 11.652], [3.008, 0.432, 12.07], [6.497, 2.235, 12.788], [10.142, 4.735, 7.91], [2.964, 9.984, 8.208], [9.538, 7.897, 10.16], [4.702, 9.798, 10.333], [9.706, 10.441, 10.233], [0.076, 7.246, 5.116], [6.822, 7.716, 13.042], [6.92, 10.474, 6.128], [7.676, 10.376, 13.371], [5.449, 0.636, 6.462], [6.545, 5.991, 6.401], [4.004, 4.619, 11.578], [3.738, 6.014, 6.124], [5.057, 3.62, 7.876], [6.782, 3.746, 9.676], [7.717, 6.801, 5.645], [5.443, 2.107, 5.782], [2.614, 6.814, 5.292], [1.752, 9.341, 5.758], [2.458, 7.148, 9.873], [5.653, 4.68, 8.939], [9.348, 0.839, 7.1], [1.266, 7.563, 7.484], [7.464, 9.261, 10.958], [9.539, 5.99, 7.089], [3.376, 6.123, 7.709], [3.692, 8.294, 12.1], [8.254, 3.775, 10.328], [9.103, 8.836, 6.231], [4.175, 9.826, 11.884], [0.421, 1.905, 9.132], [10.342, 3.314, 7.129], [0.178, 5.516, 15.847], [6.728, 3.824, 12.874], [9.23, 7.217, 6.045], [2.638, 1.735, 11.184], [7.726, 8.954, 12.56], [4.594, 5.045, 10.112], [9.206, 4.512, 9.252], [10.228, 1.441, 10.493], [4.172, 0.146, 9.087], [2.579, 7.285, 11.484], [7.891, 4.347, 11.836], [9.962, 6.029, 12.173], [1.173, 7.912, 11.922], [10.106, 7.542, 11.691], [7.96, 9.428, 8.325], [1.007, 1.739, 11.445], [6.068, 1.192, 15.136], [6.523, 4.466, 5.833], [3.907, 4.44, 5.696], [3.986, 0.092, 5.942], [8.638, 9.257, 9.844], [1.427, 7.761, 5.867], [8.323, 10.082, 6.898], [5.28, 4.634, 12.651], [3.004, 5.806, 12.052], [5.176, 6.732, 5.934], [1.083, 5.178, 8.52], [6.45, 5.825, 8.052], [5.37, 0.556, 8.081], [7.377, 1.718, 20.689], [8.4, 8.359, 18.212], [7.465, 4.232, 23.062], [0.588, 3.601, 19.515], [5.46, 9.694, 19.319], [2.045, 8.698, 17.732], [7.466, 8.012, 24.441], [0.47, 6.766, 22.86], [3.965, 4.237, 23.072], [5.716, 5.348, 23.345], [3.963, 8.015, 24.447], [5.781, 5.411, 17.024], [5.716, 0.104, 23.354], [0.465, 4.236, 23.071], [9.215, 1.467, 24.834], [9.106, 2.779, 20.726], [2.214, 1.471, 24.841], [3.965, 2.767, 24.465], [5.715, 1.469, 24.831], [0.392, 6.652, 20.588], [7.415, 6.627, 20.748], [10.116, 6.04, 18.735], [2.215, 9.164, 24.878], [2.215, 3.916, 24.884], [3.639, 8.709, 20.304], [7.588, 0.18, 19.311], [9.212, 3.912, 24.883], [0.468, 9.49, 23.061], [3.958, 1.518, 22.878], [2.081, 6.493, 19.158], [2.214, 6.721, 24.825], [6.065, 7.948, 20.166], [7.464, 1.514, 22.876], [2.432, 2.949, 20.871], [5.633, 0.31, 21.119], [5.694, 5.716, 21.364], [7.266, 5.287, 19.184], [4.042, 1.797, 20.738], [9.241, 5.41, 21.11], [3.953, 6.766, 22.861], [9.329, 9.591, 19.805], [0.467, 8.014, 24.446], [5.717, 9.16, 24.873], [2.215, 0.11, 23.359], [7.465, 9.486, 23.055], [2.154, 0.443, 21.228], [3.304, 10.186, 15.926], [3.964, 9.491, 23.061], [1.212, 6.714, 17.315], [0.465, 2.767, 24.466], [2.12, 9.748, 19.451], [9.216, 6.717, 24.813], [0.552, 1.895, 20.774], [9.215, 5.347, 23.345], [2.215, 5.354, 23.35], [4.089, 6.807, 20.691], [5.727, 2.865, 20.66], [5.718, 3.913, 24.884], [7.975, 7.028, 15.494], [0.38, 0.51, 19.245], [5.713, 6.72, 24.812], [0.467, 1.519, 22.879], [7.465, 2.765, 24.462], [2.263, 5.64, 21.25], [9.242, 0.359, 21.305], [9.214, 9.157, 24.871], [3.994, 3.115, 18.66], [9.132, 4.196, 19.232], [9.217, 0.104, 23.354], [1.896, 2.363, 16.319], [7.464, 6.76, 22.857], [2.498, 4.403, 19.345], [3.718, 0.55, 19.079], [7.268, 4.506, 14.245], [1.865, 4.682, 17.368], [9.683, 3.216, 17.272], [10.485, 3.39, 14.57], [9.387, 5.271, 14.028], [5.75, 2.962, 16.972], [2.715, 7.032, 15.948], [5.256, 10.318, 12.941], [4.434, 5.377, 19.252], [5.018, 8.165, 15.251], [5.771, 4.259, 18.329], [7.343, 1.38, 16.988], [0.615, 3.624, 16.243], [5.713, 0.23, 17.608], [3.7, 8.519, 16.421], [9.297, 8.515, 12.721], [6.02, 6.455, 14.498], [7.451, 2.932, 18.732], [4.684, 8.327, 17.906], [8.936, 7.958, 20.846], [8.407, 10.065, 16.045], [4.053, 1.54, 16.902], [0.662, 8.566, 20.154], [8.714, 8.381, 16.464], [10.439, 8.125, 16.32]]}, "structure_after_r2SCAN": {"cell_angstrom": [10.5, 10.5, 30.0], "elements": "O O Si Si Si Si O Si O O O Si O O O O O O O O Si Si Si Si O O O O O O O Si O O O O O O Si O Si O O O Si Si Si Si O O Si Si Si O O O Si O O O O O O Si Si Si O O O O O O Hf O O O Hf O Hf O O Hf Hf O Hf O O O O Hf O Hf Hf O O O O O O O O O O O O O O O O Hf O O Hf Hf O Hf O O O O Hf Hf Hf O Hf Hf Hf Hf O O O O O O Hf O O O O Hf Hf O O Hf O O O O O Tb O O O O O W Tb W O W O Tb O O O O Tb O W O", "tags": "01000011111001110101001001000010001001101101101111101111101100010011000011211122222122212221112211222121211111121222211212121221121122211211212111111111111111111111111111", "positions_angstrom": [[1.488, 1.186, 6.915], [3.37, 1.449, 9.749], [5.208, 3.607, 6.259], [2.001, 6.512, 8.48], [0.108, 1.765, 7.61], [2.524, 10.424, 6.689], [8.922, 2.392, 10.758], [6.424, 0.732, 13.503], [3.184, 3.18, 11.628], [3.009, 0.421, 12.066], [6.578, 2.158, 12.642], [10.142, 4.735, 7.91], [2.964, 9.984, 8.208], [9.602, 7.899, 10.078], [4.693, 9.777, 10.316], [9.615, 10.445, 10.302], [0.076, 7.246, 5.116], [6.684, 7.57, 12.947], [6.92, 10.474, 6.128], [7.687, 10.216, 13.256], [5.449, 0.636, 6.462], [6.545, 5.991, 6.401], [3.971, 4.588, 11.546], [3.738, 6.014, 6.124], [5.057, 3.62, 7.876], [6.779, 3.762, 9.692], [7.717, 6.801, 5.645], [5.443, 2.107, 5.782], [2.614, 6.814, 5.292], [1.752, 9.341, 5.758], [2.436, 7.138, 9.881], [5.653, 4.68, 8.939], [9.348, 0.839, 7.1], [1.266, 7.563, 7.484], [7.438, 9.084, 10.896], [9.539, 5.99, 7.089], [3.376, 6.123, 7.709], [3.654, 8.286, 12.086], [8.258, 3.808, 10.334], [9.103, 8.836, 6.231], [4.158, 9.802, 11.86], [0.388, 1.851, 9.139], [10.342, 3.314, 7.129], [-0.038, 5.517, 15.7], [6.703, 3.753, 12.839], [9.23, 7.217, 6.045], [2.611, 1.71, 11.176], [7.652, 8.76, 12.492], [4.566, 5.027, 10.092], [9.194, 4.52, 9.234], [10.191, 1.433, 10.513], [4.172, 0.146, 9.087], [2.554, 7.264, 11.492], [7.863, 4.388, 11.841], [10.057, 5.855, 11.899], [1.141, 7.876, 11.94], [10.118, 7.413, 11.581], [7.96, 9.428, 8.325], [0.987, 1.698, 11.447], [6.127, 1.208, 14.982], [6.523, 4.466, 5.833], [3.907, 4.44, 5.696], [3.986, 0.092, 5.942], [8.636, 9.22, 9.826], [1.427, 7.761, 5.867], [8.323, 10.082, 6.898], [5.238, 4.527, 12.617], [3.009, 5.792, 12.055], [5.176, 6.732, 5.934], [1.083, 5.178, 8.52], [6.45, 5.825, 8.052], [5.37, 0.556, 8.081], [7.123, 1.72, 20.531], [8.245, 8.327, 18.068], [7.209, 4.223, 22.876], [0.346, 3.536, 19.285], [5.233, 9.708, 19.126], [1.866, 8.683, 17.541], [7.21, 8.004, 24.255], [0.215, 6.757, 22.673], [3.71, 4.229, 22.885], [5.46, 5.339, 23.159], [3.708, 8.007, 24.26], [5.542, 5.494, 16.775], [5.46, 0.095, 23.167], [0.21, 4.228, 22.885], [8.959, 1.458, 24.648], [8.875, 2.767, 20.553], [1.959, 1.463, 24.655], [3.709, 2.759, 24.279], [5.46, 1.46, 24.645], [0.136, 6.653, 20.411], [7.166, 6.637, 20.557], [9.913, 6.004, 18.572], [1.96, 9.155, 24.692], [1.96, 3.907, 24.698], [3.421, 8.702, 20.09], [7.371, 0.174, 19.141], [8.956, 3.903, 24.697], [0.212, 9.482, 22.875], [3.702, 1.51, 22.692], [1.883, 6.478, 18.983], [1.958, 6.712, 24.638], [5.858, 7.958, 19.942], [7.208, 1.505, 22.69], [2.17, 2.935, 20.7], [5.382, 0.284, 20.925], [5.44, 5.724, 21.159], [7.033, 5.335, 18.927], [3.802, 1.802, 20.574], [8.975, 5.388, 20.913], [3.698, 6.758, 22.674], [9.096, 9.578, 19.644], [0.212, 8.005, 24.26], [5.462, 9.151, 24.687], [1.96, 0.101, 23.173], [7.21, 9.478, 22.869], [1.903, 0.417, 21.04], [3.118, 10.2, 15.735], [3.708, 9.482, 22.875], [1.033, 6.701, 17.124], [0.21, 2.758, 24.28], [1.887, 9.742, 19.254], [8.961, 6.708, 24.627], [0.307, 1.867, 20.587], [8.96, 5.339, 23.159], [1.959, 5.345, 23.164], [3.819, 6.802, 20.492], [5.481, 2.835, 20.662], [5.463, 3.905, 24.698], [7.765, 7.053, 15.395], [0.132, 0.481, 19.059], [5.458, 6.711, 24.626], [0.211, 1.51, 22.692], [7.21, 2.756, 24.276], [2.018, 5.614, 21.062], [9.003, 0.354, 21.128], [8.958, 9.148, 24.685], [3.807, 3.119, 18.565], [8.896, 4.176, 19.068], [8.961, 0.095, 23.168], [1.569, 2.325, 16.22], [7.208, 6.752, 22.671], [2.238, 4.374, 19.164], [3.461, 0.556, 18.884], [7.193, 4.434, 14.221], [1.644, 4.655, 17.189], [9.351, 3.216, 17.092], [10.25, 3.41, 14.412], [9.235, 5.358, 13.824], [5.515, 3.024, 16.789], [2.519, 6.998, 15.771], [5.271, 10.277, 12.88], [4.202, 5.407, 19.005], [4.772, 8.146, 15.016], [5.537, 4.347, 18.1], [7.205, 1.429, 16.876], [0.331, 3.611, 16.099], [5.502, 0.305, 17.463], [3.492, 8.524, 16.213], [9.185, 8.182, 12.697], [5.822, 6.355, 14.467], [7.142, 2.955, 18.65], [4.509, 8.359, 17.675], [8.729, 7.934, 20.694], [8.266, 10.087, 15.946], [3.811, 1.558, 16.785], [0.437, 8.545, 19.945], [8.561, 8.395, 16.323], [10.28, 8.123, 16.132]]}, "notes_on_the_results": {"known_limit": "Where our DFT code holds a lanthanide's 4f shell in the core, it uses pslibrary's PAW files with an added f projector. That projector was set by agreement with VASP, so a repeat in VASP isn't wholly independent. "}, "run_times": ["melt and quench of 2 cells with the learned potential PET-MAD, 64 runs (170 atoms): 2,822 to 5,839 s each on 4 vCPUs (AMD EPYC, Intel Xeon).", "r²SCAN relaxation in our DFT code, 128 runs (170 atoms): 163 to 1,241 s each on 16 vCPUs (AMD EPYC, Intel Xeon).", "HSE06 single point in our DFT code, 3 runs (170 atoms): 606 to 1,069 s each on 16 vCPUs (AMD EPYC, Intel Xeon)."]}